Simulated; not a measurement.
{"formula": "Ca3Au2Zn2As4", "space_group": "P-3m1", "property": "Mössbauer parameters", "of": {"nucleus": "197Au"}, "method": {"name": "r²SCAN", "program": "dft", "known_error": "Those of linear gold(I) were 11 to 38% too small, and those of square-planar gold(III) up to 1.9 mm/s off, most of all where the measured one is near zero."}, "notes": ["Spin–orbit coupling is left out, which can move the gradients at and beside Au. In our tests it moved some heavy elements' by next to nothing, and Bi's in Bi₂Se₃ by over half.", "The line was fitted to shifts from −1.47 to +2.45 mm/s, so one outside that range may be further off."], "caution": "The crystal's structure or ground state is in some doubt; see the notes after the results.", "structure": {"cell": {"a": 4.332, "c": 14.865}, "sites": [["Ca", "1a", 0, 0, 0], ["Ca", "2c", 0, 0, 0.2714], ["Au", "2d", "1/3", "2/3", 0.1365], ["Zn", "2d", "1/3", "2/3", 0.5621], ["As", "2d", "1/3", "2/3", 0.3901], ["As", "2d", "1/3", "2/3", 0.8646]], "relaxed_in": "r²SCAN", "starting_structure": "a calculated one, made by putting other elements into a structure from the Materials Project or the Crystallography Open Database and relaxing it with the learned potential PET-OMat"}, "values": {"sites": {"Au": {"isomer_shift_mm_per_s": null, "quadrupole_splitting_mm_per_s": 4.87, "Vzz_1e21_V_per_m2": 45.9, "asymmetry": 0, "Vzz_axis": "along c"}}}, "ground_state": {"method": "r²SCAN", "program": "dft", "energy_above_hull_meV_per_atom": 22, "magnetic_order": "none"}, "notes_on_the_results": {"notes": ["The parameters are for atoms at rest. Velocities are for the γ ray of 77.3 keV. The splitting has the sign of eQVzz, for the ground level's tabulated quadrupole moment Q of +547 mb (Stone, IAEA, INDC(NDS)-0833, 2021).", "At Au the isomer shift comes out as +3.43 mm/s.", "By Löwdin's projections in the DFT code, Au's d orbitals hold 9.64 electrons, and dxy + dx²−y² − (dxz + dyz)/2 − dz² is −0.07, with z along the axis of Vzz. These counts move charge from anions to cations, so they compare only between sites with like neighbours, and to about 0.03 electron. A positive imbalance makes Vzz more positive, but uneven p orbitals, which aren't counted, often outweigh it.", "The isomer shift is against a source in Pt, from the density at the nucleus by a straight line that is fitted to the measured shifts of 12 sites. It misses those by nearly a fifth of their range, so the shift isn't given as a value.", "The remaining notes are on the crystal's structure and ground state.", "The ground state's bands, in r²SCAN, touch or overlap only slightly, and that functional can close a real gap."]}, "run_times": {"this_property": ["r²SCAN single point with electric field gradients (11 atoms, 972 k-points): 2.0 min on 4 vCPUs (Intel Xeon).", "r²SCAN single point with electric field gradients on a coarser k-mesh as a check (11 atoms, 576 k-points): 43 s on 4 vCPUs (Intel Xeon).", "r²SCAN single point (11 atoms, 576 k-points): 18 s on 16 vCPUs (AMD EPYC).", "Together these used 16 vCPU-minutes."]}}